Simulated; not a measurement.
{"formula": "In2CrPuO8", "space_group": "Cmmm", "property": "relaxed structure and formation energy", "method": {"name": "r²SCAN", "program": "dft", "known_error": "On compounds of Pa to Cm in our tests, with or without rVV10, it missed over 50 measured formation enthalpies by 0.07 to 0.08 eV per atom and 147 volumes by 2.2% on average."}, "notes": ["A learned potential took the relaxation's first steps, and DFT finished it. No distortion of lower symmetry was looked for, except any that an order of spins or orbitals brings, so the crystal may be unstable against one.", "The values with spin–orbit coupling rest on a further run, with no atom moved and the spins started along c. All the others leave it out. With Pa to Cm we haven't tested the coupling's effect on the formation energy against measurement, and it can differ much between functionals and between programs.", "The hull is built from a list of measured and predicted phases of these elements, in the same method. Most of those were relaxed by a learned potential and then loosely by DFT, which in a few left the potential's cell as it was.", "In our tests the cohesive energies of 22 transition metals missed by 0.4 eV per atom on average, and a compound carries its elements' errors in proportion.", "In our tests the cohesive energies of Th to Cm missed by up to 1 eV per atom.", "The density takes Pu's mass number as 244.", "A label such as O1 counts that element's sites, in the structure's order.", "Our list of phases has no other structure of this formula, so none was compared.", "A partly filled 5f shell has several states in r²SCAN, and a calculation can end in one that is up to 0.1 eV per atom above the lowest, with another gap and another ranking of the magnetic orders.", "The moments on plutonium are the spins alone, without the orbital moment, which opposes the spin and is usually as large or larger. The real moments on plutonium, and their order, may be quite different, or they may vanish.", "Plutonium has no stable isotope, so this crystal is radioactive.", "r²SCAN can choose the wrong magnetic order, or give one to a crystal that really has none."], "values": {"formation_energy_eV_per_atom": -2.121, "energy_above_hull_meV_per_atom": 116, "cohesive_energy_eV_per_atom": 4.98, "band_gap_eV": 0.11, "gap_is_direct": false, "least_direct_gap_eV": 0.42, "density_g_per_cm3": 7.35, "volume_Å3_per_atom": 12.31, "magnetic_order": "ferromagnetic", "kind_of_order_is_decided_in_this_method": true, "net_moment_μB_per_formula_unit": 4.0, "formation_energy_with_spin_orbit_eV_per_atom": -2.159, "band_gap_with_spin_orbit_eV": 0.12, "dimensions_of_bonding": 3, "is_polar": false, "nearest_neighbours_Å": {"Cr–O": 1.85, "Pu–O": 2.03, "In–O": 2.13}, "neighbours": {"In": "6 O (2 at 2.13, 2 at 2.14 and 2 at 2.19 Å) [InO₆ octahedron, angles 76 to 98°]", "Cr": "6 O (2 at 1.85 and 4 at 1.96 Å) [CrO₆ octahedron, angles 79 to 101°]", "Pu": "6 O (2 at 2.03 and 4 at 2.10 Å) [PuO₆ octahedron, angles 73 to 107°]", "O1": "1 Cr at 1.85 Å and 2 In at 2.13 Å", "O2": "1 Pu at 2.03 Å and 2 In at 2.14 Å", "O3": "1 Cr at 1.96 Å, 1 Pu at 2.10 Å and 1 In at 2.19 Å"}, "shortest_distances_of_other_pairs_Å": {"In–In": 3.05, "Cr–Pu": 3.21, "In–Cr": 3.68, "In–Pu": 3.75}, "lowest_mixture_of_other_formulas": [{"formula": "In2O3", "space_group": "Ia-3", "share_of_atoms": 0.417, "formation_energy_eV_per_atom": -1.851, "structure_is_from": "the Materials Project"}, {"formula": "CrPuO6", "space_group": "P-1", "share_of_atoms": 0.25, "formation_energy_eV_per_atom": -2.231, "structure_is_from": "our own calculations"}, {"formula": "Cr5O12", "space_group": "Pbcn", "share_of_atoms": 0.177, "formation_energy_eV_per_atom": -1.969, "structure_is_from": "the Materials Project"}, {"formula": "PuO2", "space_group": "Fm-3m", "share_of_atoms": 0.156, "formation_energy_eV_per_atom": -3.581, "structure_is_from": "the Materials Project"}], "energy_above_that_mixture_meV_per_atom": 116}, "structure": {"cell": {"a": 6.696, "b": 6.876, "c": 6.418}, "sites": [["In", "4k", 0, 0, 0.2372], ["Cr", "2b", 0.5, 0, 0], ["Pu", "2c", 0.5, 0, 0.5], ["O", "4g", 0.223, 0, 0], ["O", "4h", 0.1969, 0, 0.5], ["O", "8n", 0, 0.3183, 0.2363]], "relaxed_in": "r²SCAN", "before_relaxation": {"source": "a calculated one from the Alexandria database", "space_group": "Cmmm", "cell": {"a": 6.849, "b": 7.133, "c": 6.427}, "sites": [["In", "4k", 0, 0, 0.2383], ["Cr", "2b", 0.5, 0, 0], ["Pu", "2c", 0.5, 0, 0.5], ["O", "4g", 0.2113, 0, 0], ["O", "4h", 0.2005, 0, 0.5], ["O", "8n", 0, 0.3206, 0.2555]]}}, "notes_on_the_results": {"notes": ["Through its 6 O, In shares edges with 2 In, and corners with 4 Cr and 4 Pu. Through its 6 O, Cr shares edges with 2 Pu, and corners with 8 In. Through its 6 O, Pu shares edges with 2 Cr, and corners with 8 In.", "The formation energy is relative to tetragonal In, antiferromagnetic bcc Cr, distorted δ-Pu (not its usual form, antiferromagnetic in r²SCAN, unlike the real metal) and O₂ molecules.", "The band gap is indirect, from Γ to the zone-boundary point k = (0.5, 0.5, 0.5). Both edges of the gap belong to the majority spin. The least direct gap within one spin lies at Γ. r²SCAN puts the filled 5f levels of plutonium too high and the empty ones too low, so the real gap may be much wider than r²SCAN's, as it was by 1.5 to 2 eV in our tests of three dioxides. Here k is in the reciprocal axes of the conventional cell.", "Spin–orbit coupling changes the gap by at most a third, and on average narrows the direct gaps by under a third of the least one, so the bands are taken not to be inverted by it."]}, "run_times": {"relaxation_and_ground_state": ["The learned potential PET-OMat, first guess at the structure, which DFT may not use (12 atoms): 11 s on 4 vCPUs (AMD EPYC).", "r²SCAN single point, 13 runs (12 atoms): from 27 s (72 k-points, spin-polarised) to 87 s (192 k-points, spin-polarised, light settings) on 4 vCPUs (Intel Xeon), summing to 10 min.", "r²SCAN single point, 34 runs (spin-polarised): from 19 s (24 atoms, 72 k-points, light settings) to 3.6 min (48 atoms, 48 k-points, light settings) on 16 vCPUs (Intel Xeon), summing to 36 min.", "r²SCAN relaxation (12 atoms, 256 k-points, spin-polarised, 10 steps): 2.1 min on 16 vCPUs (Intel Xeon).", "r²SCAN single point with band energies, 2 runs (12 atoms, 256 k-points, spin-polarised): 21 s (bands at 9 k-points) and 37 s (bands at 144 k-points) on 16 vCPUs (Intel Xeon).", "r²SCAN single point with band energies (12 atoms, 96 k-points, bands at 15 k-points, spin-polarised): 43 s on 4 vCPUs (Intel Xeon).", "r²SCAN+SOC single point with band energies, 2 runs (12 atoms, 96 k-points): 62 s (bands at 15 k-points) and 2.9 min (with a search for the band edges over many further k-points) on 16 vCPUs (Intel Xeon).", "Together these used 12 vCPU-hours."]}}